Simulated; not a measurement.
{"series": "Selective deposition: LaCp₃ [tris(cyclopentadienyl)lanthanum] on each surface", "what_changes": "the surface", "about": "These values are gathered from the members' own records, and the series may have further members that aren't given here. A pair of members is compared in the methods that have both. The methods disagree on it if two put it in opposite orders, each by more than any stated margin, and it's otherwise too close to tell if one is within that margin. Signs are counted likewise. A percentage is null where the mean size is within the margin. Agreement between methods doesn't show that they're right.", "quantities": [{"quantity": "the whole molecule's adsorption energy, in eV", "methods_and_checks": ["Plane-wave PAW DFT on slabs in the DFT code. Learned potentials proposed the structures, r²SCAN+rVV10 converged them, and any other method is a single point on those. Energies have no zero-point terms. The fastest of the searched reactions is taken for each member, by transition-state theory at 250 °C and 10 Pa, so its sort can change along the series. No rate can exceed the gas's collisions with a site. A star marks what is bound to the surface, and an amorphous face is one small patch, whose sites may not be typical. A product can fall back until its by-product leaves, or until a further step uses it up, which is assumed to take a second. An H atom that splits off an arriving molecule on a metal is assumed not to return. This method's transition states missed our check against measurements: r²SCAN+rVV10 put 18 of 19, mostly of small molecules on silicon and metals, lower against the gas than experiments do, and was off by 0.38 eV on average (76% of their mean size, or 3.7 decades in a rate at 250 °C), and rev-vdW-DF2 by 0.30 eV (59%). A second check judged r²SCAN+rVV10's mean errors by pass marks that we fixed beforehand. Its measurements are mostly of small molecules, and its desorptions mostly of weakly bound ones, near 200 K. The 55 free-energy barriers to desorption from metals were 22% off, mostly too high, which passes, but is no better than guessing one value for all (rev-vdW-DF2 was 30% off, mostly too low, and misses). Without Au and Ag r²SCAN+rVV10's error is 32%, which would miss. The 31 on bare oxides and graphite were 18% off, which passes (rev-vdW-DF2 was 29% off, and misses). The 20 prefactors of desorption were 1.5 decades off, mostly too high, which only just passes, but is no better than guessing one value for all. The 16 free-energy barriers to a first reaction on metals were 26% off, mostly too low, which misses (rev-vdW-DF2 was 26% off, mostly too low, and misses). The 14 free-energy barriers to a layer's decomposition on metals were 51% off, mostly too high, which misses, and is no better than guessing one value for all (rev-vdW-DF2 was 50% off, and misses). The worst was four times too high, in a perfect layer that left its fragments no free site, and 3 more layers gave no value. The 10 chances that a precursor reacts at a collision were 4.2 decades off, too high in 8, which misses, and is no better than guessing one value for all (rev-vdW-DF2 was 4.0 decades off, too high in 8, and misses). About half of those references are our estimates from the dose that saturates a face, whereas the calculation is for its best site. The 12 chances that H₂ or CH₄ reacts at a collision with a metal were 1.6 decades off, too high in 12, which passes (rev-vdW-DF2 was 1.0 decades off, too high in 10, and passes). The 43 full layers' densities were 27% off, which misses. On metals the outcome was right for 42 of 43 molecules that react on heating, and 18 of 27 that leave whole, which misses. Another 5 of its slowest cases hadn't ended. No rate was checked for a precursor of Mo, Ru or Hf, on a native oxide, or for any precursor on a layer. These are calculated steps on ideal slabs, and no forecast of whether or where a film grows, even where the methods agree. A rule that we built on such steps called 22 of 50 published cases of selective deposition rightly (44%), where always saying “no selectivity” gets 25."], "members": [{"member": "amorphous HfO₂ with 6.7 OH per nm²", "r²SCAN+rVV10": -1.62, "rev-vdW-DF2": -1.31, "optB88-vdW": -1.67, "HSE06-D3(BJ)": -1.85, "ωB97M-V": -1.75}, {"member": "amorphous SiO₂ with 4.1 OH per nm²", "r²SCAN+rVV10": -1.51, "rev-vdW-DF2": -1.4, "optB88-vdW": -1.75, "HSE06-D3(BJ)": -1.61, "ωB97M-V": -1.59}, {"member": "amorphous Si₃N₄ with 4.3 NH₂ and 4.3 NH per nm²", "r²SCAN+rVV10": -1.56, "rev-vdW-DF2": -1.41, "optB88-vdW": -1.74, "HSE06-D3(BJ)": -1.73, "ωB97M-V": -1.69}, {"member": "bare TiN(100)", "r²SCAN+rVV10": -1.31, "rev-vdW-DF2": -1.02, "optB88-vdW": -1.3}, {"member": "bare W(110)", "note": "The bound molecule comes within 2.4 Å of its periodic image, so its energy includes that contact. The bound molecule has a bond far longer than in the gas (La–C, by 88%), so it's only loosely called whole. Its binding, and the barriers that count from it, are those of a molecule that has already opened or partly come apart.", "r²SCAN+rVV10": -3.66, "rev-vdW-DF2": -3.13, "optB88-vdW": -2.92}], "agreement": {"margin": 0.03, "all methods": {"on_each_member's_sign": {"agree": 5, "disagree": 0}, "on_each_pair's_order": {"agree": 7, "disagree": 2, "too_close_to_tell": 1}}, "rev-vdW-DF2 against r²SCAN+rVV10": {"on_each_member's_sign": {"agree": 5, "disagree": 0}, "on_each_pair's_order": {"agree": 7, "disagree": 2, "too_close_to_tell": 1}, "mean_difference": 0.278, "mean_absolute_difference_as_percent_of_the_mean_size": 14.4, "mean_absolute_difference_in_changes_between_members_as_percent_of_their_mean_size": 20.8}, "optB88-vdW against r²SCAN+rVV10": {"on_each_member's_sign": {"agree": 5, "disagree": 0}, "on_each_pair's_order": {"agree": 7, "disagree": 2, "too_close_to_tell": 1}, "mean_difference": 0.056, "mean_absolute_difference_as_percent_of_the_mean_size": 12.6, "mean_absolute_difference_in_changes_between_members_as_percent_of_their_mean_size": 44.7}, "HSE06-D3(BJ) against r²SCAN+rVV10": {"on_each_member's_sign": {"agree": 3, "disagree": 0}, "on_each_pair's_order": {"agree": 3, "disagree": 0}, "mean_difference": -0.167, "mean_absolute_difference_as_percent_of_the_mean_size": 10.7, "mean_absolute_difference_in_changes_between_members_as_percent_of_their_mean_size": 118.2}, "ωB97M-V against r²SCAN+rVV10": {"on_each_member's_sign": {"agree": 3, "disagree": 0}, "on_each_pair's_order": {"agree": 3, "disagree": 0}, "mean_difference": -0.113, "mean_absolute_difference_as_percent_of_the_mean_size": 7.2, "mean_absolute_difference_in_changes_between_members_as_percent_of_their_mean_size": 45.5}}}, {"quantity": "the energy of the fastest reaction's top, from the reactants, in eV", "methods_and_checks": ["Plane-wave PAW DFT on slabs in the DFT code. Learned potentials proposed the structures, r²SCAN+rVV10 converged them, and any other method is a single point on those. Energies have no zero-point terms. The fastest of the searched reactions is taken for each member, by transition-state theory at 250 °C and 10 Pa, so its sort can change along the series. No rate can exceed the gas's collisions with a site. A star marks what is bound to the surface, and an amorphous face is one small patch, whose sites may not be typical. A product can fall back until its by-product leaves, or until a further step uses it up, which is assumed to take a second. An H atom that splits off an arriving molecule on a metal is assumed not to return. This method's transition states missed our check against measurements: r²SCAN+rVV10 put 18 of 19, mostly of small molecules on silicon and metals, lower against the gas than experiments do, and was off by 0.38 eV on average (76% of their mean size, or 3.7 decades in a rate at 250 °C), and rev-vdW-DF2 by 0.30 eV (59%). A second check judged r²SCAN+rVV10's mean errors by pass marks that we fixed beforehand. Its measurements are mostly of small molecules, and its desorptions mostly of weakly bound ones, near 200 K. The 55 free-energy barriers to desorption from metals were 22% off, mostly too high, which passes, but is no better than guessing one value for all (rev-vdW-DF2 was 30% off, mostly too low, and misses). Without Au and Ag r²SCAN+rVV10's error is 32%, which would miss. The 31 on bare oxides and graphite were 18% off, which passes (rev-vdW-DF2 was 29% off, and misses). The 20 prefactors of desorption were 1.5 decades off, mostly too high, which only just passes, but is no better than guessing one value for all. The 16 free-energy barriers to a first reaction on metals were 26% off, mostly too low, which misses (rev-vdW-DF2 was 26% off, mostly too low, and misses). The 14 free-energy barriers to a layer's decomposition on metals were 51% off, mostly too high, which misses, and is no better than guessing one value for all (rev-vdW-DF2 was 50% off, and misses). The worst was four times too high, in a perfect layer that left its fragments no free site, and 3 more layers gave no value. The 10 chances that a precursor reacts at a collision were 4.2 decades off, too high in 8, which misses, and is no better than guessing one value for all (rev-vdW-DF2 was 4.0 decades off, too high in 8, and misses). About half of those references are our estimates from the dose that saturates a face, whereas the calculation is for its best site. The 12 chances that H₂ or CH₄ reacts at a collision with a metal were 1.6 decades off, too high in 12, which passes (rev-vdW-DF2 was 1.0 decades off, too high in 10, and passes). The 43 full layers' densities were 27% off, which misses. On metals the outcome was right for 42 of 43 molecules that react on heating, and 18 of 27 that leave whole, which misses. Another 5 of its slowest cases hadn't ended. No rate was checked for a precursor of Mo, Ru or Hf, on a native oxide, or for any precursor on a layer. These are calculated steps on ideal slabs, and no forecast of whether or where a film grows, even where the methods agree. A rule that we built on such steps called 22 of 50 published cases of selective deposition rightly (44%), where always saying “no selectivity” gets 25."], "members": [{"member": "amorphous HfO₂ with 6.7 OH per nm²", "note": "O–H* + LaCp₃ → O–La(C₅H₅)₂* + CpH.", "r²SCAN+rVV10": -1.13, "rev-vdW-DF2": -0.87, "optB88-vdW": -1.31, "HSE06-D3(BJ)": -1.34, "ωB97M-V": -1.13}, {"member": "amorphous SiO₂ with 4.1 OH per nm²", "note": "O–H* + LaCp₃ → O–La(C₅H₅)₂* + CpH.", "r²SCAN+rVV10": -0.89, "rev-vdW-DF2": -0.73, "optB88-vdW": -1.14, "HSE06-D3(BJ)": -0.82, "ωB97M-V": -0.8}, {"member": "amorphous Si₃N₄ with 4.3 NH₂ and 4.3 NH per nm²", "note": "N–H* + LaCp₃ → N–La(C₅H₅)₂* + CpH. In r²SCAN+rVV10 its products lie 0.30 eV above that top, which can matter more to its rate.", "r²SCAN+rVV10": -0.51, "rev-vdW-DF2": -0.45, "optB88-vdW": -0.77, "HSE06-D3(BJ)": -0.72, "ωB97M-V": -0.48}, {"member": "bare TiN(100)", "note": "LaCp₃ → C₁₅H₁₄La* + H*, by C–H scission, on the face's metal atoms. Another reaction is quicker, but mostly turns back (LaCp₃ → La(C₅H₅)₂* + C₅H₅*).", "r²SCAN+rVV10": -0.13, "rev-vdW-DF2": 0.2, "optB88-vdW": -0.09}, {"member": "bare W(110)", "note": "LaCp₃ → C₁₅H₁₄La* + H*, by C–H scission. The bound molecule comes within 2.4 Å of its periodic image, so its energy includes that contact. The bound molecule has a bond far longer than in the gas (La–C, by 88%), so it's only loosely called whole. Its binding, and the barriers that count from it, are those of a molecule that has already opened or partly come apart.", "r²SCAN+rVV10": -3.49, "rev-vdW-DF2": -2.95, "optB88-vdW": -2.7}], "agreement": {"margin": 0.03, "all methods": {"on_each_member's_sign": {"agree": 4, "disagree": 1}, "on_each_pair's_order": {"agree": 10, "disagree": 0}}, "rev-vdW-DF2 against r²SCAN+rVV10": {"on_each_member's_sign": {"agree": 4, "disagree": 1}, "on_each_pair's_order": {"agree": 10, "disagree": 0}, "mean_difference": 0.27, "mean_absolute_difference_as_percent_of_the_mean_size": 22.0, "mean_absolute_difference_in_changes_between_members_as_percent_of_their_mean_size": 15.4}, "optB88-vdW against r²SCAN+rVV10": {"on_each_member's_sign": {"agree": 5, "disagree": 0}, "on_each_pair's_order": {"agree": 10, "disagree": 0}, "mean_difference": 0.028, "mean_absolute_difference_as_percent_of_the_mean_size": 24.7, "mean_absolute_difference_in_changes_between_members_as_percent_of_their_mean_size": 32.6}, "HSE06-D3(BJ) against r²SCAN+rVV10": {"on_each_member's_sign": {"agree": 3, "disagree": 0}, "on_each_pair's_order": {"agree": 3, "disagree": 0}, "mean_difference": -0.117, "mean_absolute_difference_as_percent_of_the_mean_size": 19.4, "mean_absolute_difference_in_changes_between_members_as_percent_of_their_mean_size": 45.2}, "ωB97M-V against r²SCAN+rVV10": {"on_each_member's_sign": {"agree": 3, "disagree": 0}, "on_each_pair's_order": {"agree": 3, "disagree": 0}, "mean_difference": 0.04, "mean_absolute_difference_as_percent_of_the_mean_size": 4.7, "mean_absolute_difference_in_changes_between_members_as_percent_of_their_mean_size": 14.5}}}, {"quantity": "the fastest reaction's barrier from the bound molecule, in eV", "methods_and_checks": ["Plane-wave PAW DFT on slabs in the DFT code. Learned potentials proposed the structures, r²SCAN+rVV10 converged them, and any other method is a single point on those. Energies have no zero-point terms. The fastest of the searched reactions is taken for each member, by transition-state theory at 250 °C and 10 Pa, so its sort can change along the series. No rate can exceed the gas's collisions with a site. A star marks what is bound to the surface, and an amorphous face is one small patch, whose sites may not be typical. A product can fall back until its by-product leaves, or until a further step uses it up, which is assumed to take a second. An H atom that splits off an arriving molecule on a metal is assumed not to return. This method's transition states missed our check against measurements: r²SCAN+rVV10 put 18 of 19, mostly of small molecules on silicon and metals, lower against the gas than experiments do, and was off by 0.38 eV on average (76% of their mean size, or 3.7 decades in a rate at 250 °C), and rev-vdW-DF2 by 0.30 eV (59%). A second check judged r²SCAN+rVV10's mean errors by pass marks that we fixed beforehand. Its measurements are mostly of small molecules, and its desorptions mostly of weakly bound ones, near 200 K. The 55 free-energy barriers to desorption from metals were 22% off, mostly too high, which passes, but is no better than guessing one value for all (rev-vdW-DF2 was 30% off, mostly too low, and misses). Without Au and Ag r²SCAN+rVV10's error is 32%, which would miss. The 31 on bare oxides and graphite were 18% off, which passes (rev-vdW-DF2 was 29% off, and misses). The 20 prefactors of desorption were 1.5 decades off, mostly too high, which only just passes, but is no better than guessing one value for all. The 16 free-energy barriers to a first reaction on metals were 26% off, mostly too low, which misses (rev-vdW-DF2 was 26% off, mostly too low, and misses). The 14 free-energy barriers to a layer's decomposition on metals were 51% off, mostly too high, which misses, and is no better than guessing one value for all (rev-vdW-DF2 was 50% off, and misses). The worst was four times too high, in a perfect layer that left its fragments no free site, and 3 more layers gave no value. The 10 chances that a precursor reacts at a collision were 4.2 decades off, too high in 8, which misses, and is no better than guessing one value for all (rev-vdW-DF2 was 4.0 decades off, too high in 8, and misses). About half of those references are our estimates from the dose that saturates a face, whereas the calculation is for its best site. The 12 chances that H₂ or CH₄ reacts at a collision with a metal were 1.6 decades off, too high in 12, which passes (rev-vdW-DF2 was 1.0 decades off, too high in 10, and passes). The 43 full layers' densities were 27% off, which misses. On metals the outcome was right for 42 of 43 molecules that react on heating, and 18 of 27 that leave whole, which misses. Another 5 of its slowest cases hadn't ended. No rate was checked for a precursor of Mo, Ru or Hf, on a native oxide, or for any precursor on a layer. These are calculated steps on ideal slabs, and no forecast of whether or where a film grows, even where the methods agree. A rule that we built on such steps called 22 of 50 published cases of selective deposition rightly (44%), where always saying “no selectivity” gets 25."], "members": [{"member": "amorphous HfO₂ with 6.7 OH per nm²", "note": "O–H* + LaCp₃ → O–La(C₅H₅)₂* + CpH.", "r²SCAN+rVV10": 0.49, "rev-vdW-DF2": 0.44, "optB88-vdW": 0.36, "HSE06-D3(BJ)": 0.51, "ωB97M-V": 0.62}, {"member": "amorphous SiO₂ with 4.1 OH per nm²", "note": "O–H* + LaCp₃ → O–La(C₅H₅)₂* + CpH.", "r²SCAN+rVV10": 0.62, "rev-vdW-DF2": 0.67, "optB88-vdW": 0.62, "HSE06-D3(BJ)": 0.79, "ωB97M-V": 0.79}, {"member": "amorphous Si₃N₄ with 4.3 NH₂ and 4.3 NH per nm²", "note": "N–H* + LaCp₃ → N–La(C₅H₅)₂* + CpH. In r²SCAN+rVV10 its products lie 0.30 eV above that top, which can matter more to its rate.", "r²SCAN+rVV10": 1.04, "rev-vdW-DF2": 0.97, "optB88-vdW": 0.97, "HSE06-D3(BJ)": 1.01, "ωB97M-V": 1.21}, {"member": "bare TiN(100)", "note": "LaCp₃ → C₁₅H₁₄La* + H*, by C–H scission, on the face's metal atoms. Another reaction is quicker, but mostly turns back (LaCp₃ → La(C₅H₅)₂* + C₅H₅*).", "r²SCAN+rVV10": 1.18, "rev-vdW-DF2": 1.22, "optB88-vdW": 1.21}, {"member": "bare W(110)", "note": "LaCp₃ → C₁₅H₁₄La* + H*, by C–H scission. The bound molecule comes within 2.4 Å of its periodic image, so its energy includes that contact. The bound molecule has a bond far longer than in the gas (La–C, by 88%), so it's only loosely called whole. Its binding, and the barriers that count from it, are those of a molecule that has already opened or partly come apart.", "r²SCAN+rVV10": 0.17, "rev-vdW-DF2": 0.17, "optB88-vdW": 0.22}], "agreement": {"margin": 0.03, "all methods": {"on_each_member's_sign": {"agree": 5, "disagree": 0}, "on_each_pair's_order": {"agree": 10, "disagree": 0}}, "rev-vdW-DF2 against r²SCAN+rVV10": {"on_each_member's_sign": {"agree": 5, "disagree": 0}, "on_each_pair's_order": {"agree": 10, "disagree": 0}, "mean_difference": -0.006, "mean_absolute_difference_as_percent_of_the_mean_size": 6.0, "mean_absolute_difference_in_changes_between_members_as_percent_of_their_mean_size": 12.8}, "optB88-vdW against r²SCAN+rVV10": {"on_each_member's_sign": {"agree": 5, "disagree": 0}, "on_each_pair's_order": {"agree": 10, "disagree": 0}, "mean_difference": -0.024, "mean_absolute_difference_as_percent_of_the_mean_size": 8.0, "mean_absolute_difference_in_changes_between_members_as_percent_of_their_mean_size": 17.9}, "HSE06-D3(BJ) against r²SCAN+rVV10": {"on_each_member's_sign": {"agree": 3, "disagree": 0}, "on_each_pair's_order": {"agree": 3, "disagree": 0}, "mean_difference": 0.0533, "mean_absolute_difference_as_percent_of_the_mean_size": 10.2, "mean_absolute_difference_in_changes_between_members_as_percent_of_their_mean_size": 36.4}, "ωB97M-V against r²SCAN+rVV10": {"on_each_member's_sign": {"agree": 3, "disagree": 0}, "on_each_pair's_order": {"agree": 3, "disagree": 0}, "mean_difference": 0.157, "mean_absolute_difference_as_percent_of_the_mean_size": 21.9, "mean_absolute_difference_in_changes_between_members_as_percent_of_their_mean_size": 7.3}}}, {"quantity": "the fastest reaction's effective free-energy barrier G at 250 °C and 10 Pa, in eV, such that its rate for a site is (kT/h) exp(−G/kT)", "methods_and_checks": ["Plane-wave PAW DFT on slabs in the DFT code. Learned potentials proposed the structures, r²SCAN+rVV10 converged them, and any other method is a single point on those. Energies have no zero-point terms. The fastest of the searched reactions is taken for each member, by transition-state theory at 250 °C and 10 Pa, so its sort can change along the series. No rate can exceed the gas's collisions with a site. A star marks what is bound to the surface, and an amorphous face is one small patch, whose sites may not be typical. A product can fall back until its by-product leaves, or until a further step uses it up, which is assumed to take a second. An H atom that splits off an arriving molecule on a metal is assumed not to return. This method's transition states missed our check against measurements: r²SCAN+rVV10 put 18 of 19, mostly of small molecules on silicon and metals, lower against the gas than experiments do, and was off by 0.38 eV on average (76% of their mean size, or 3.7 decades in a rate at 250 °C), and rev-vdW-DF2 by 0.30 eV (59%). A second check judged r²SCAN+rVV10's mean errors by pass marks that we fixed beforehand. Its measurements are mostly of small molecules, and its desorptions mostly of weakly bound ones, near 200 K. The 55 free-energy barriers to desorption from metals were 22% off, mostly too high, which passes, but is no better than guessing one value for all (rev-vdW-DF2 was 30% off, mostly too low, and misses). Without Au and Ag r²SCAN+rVV10's error is 32%, which would miss. The 31 on bare oxides and graphite were 18% off, which passes (rev-vdW-DF2 was 29% off, and misses). The 20 prefactors of desorption were 1.5 decades off, mostly too high, which only just passes, but is no better than guessing one value for all. The 16 free-energy barriers to a first reaction on metals were 26% off, mostly too low, which misses (rev-vdW-DF2 was 26% off, mostly too low, and misses). The 14 free-energy barriers to a layer's decomposition on metals were 51% off, mostly too high, which misses, and is no better than guessing one value for all (rev-vdW-DF2 was 50% off, and misses). The worst was four times too high, in a perfect layer that left its fragments no free site, and 3 more layers gave no value. The 10 chances that a precursor reacts at a collision were 4.2 decades off, too high in 8, which misses, and is no better than guessing one value for all (rev-vdW-DF2 was 4.0 decades off, too high in 8, and misses). About half of those references are our estimates from the dose that saturates a face, whereas the calculation is for its best site. The 12 chances that H₂ or CH₄ reacts at a collision with a metal were 1.6 decades off, too high in 12, which passes (rev-vdW-DF2 was 1.0 decades off, too high in 10, and passes). The 43 full layers' densities were 27% off, which misses. On metals the outcome was right for 42 of 43 molecules that react on heating, and 18 of 27 that leave whole, which misses. Another 5 of its slowest cases hadn't ended. No rate was checked for a precursor of Mo, Ru or Hf, on a native oxide, or for any precursor on a layer. These are calculated steps on ideal slabs, and no forecast of whether or where a film grows, even where the methods agree. A rule that we built on such steps called 22 of 50 published cases of selective deposition rightly (44%), where always saying “no selectivity” gets 25."], "members": [{"member": "amorphous HfO₂ with 6.7 OH per nm²", "note": "O–H* + LaCp₃ → O–La(C₅H₅)₂* + CpH. In r²SCAN+rVV10 that rate is 10^4.1 s⁻¹.", "r²SCAN+rVV10": 0.93, "rev-vdW-DF2": 0.93, "optB88-vdW": 0.93, "HSE06-D3(BJ)": 0.93, "ωB97M-V": 0.93}, {"member": "amorphous SiO₂ with 4.1 OH per nm²", "note": "O–H* + LaCp₃ → O–La(C₅H₅)₂* + CpH. In r²SCAN+rVV10 that rate is 10^4.1 s⁻¹.", "r²SCAN+rVV10": 0.93, "rev-vdW-DF2": 0.93, "optB88-vdW": 0.93, "HSE06-D3(BJ)": 0.93, "ωB97M-V": 0.93}, {"member": "amorphous Si₃N₄ with 4.3 NH₂ and 4.3 NH per nm²", "note": "N–H* + LaCp₃ → N–La(C₅H₅)₂* + CpH. In r²SCAN+rVV10 its products lie 0.30 eV above that top, which can matter more to its rate. In r²SCAN+rVV10 that rate is 10^3.6 s⁻¹.", "r²SCAN+rVV10": 0.98, "rev-vdW-DF2": 1.02, "optB88-vdW": 0.93, "HSE06-D3(BJ)": 0.93, "ωB97M-V": 1.04}, {"member": "bare TiN(100)", "note": "LaCp₃ → C₁₅H₁₄La* + H*, by C–H scission, on the face's metal atoms. Another reaction is quicker, but mostly turns back (LaCp₃ → La(C₅H₅)₂* + C₅H₅*). No value is given, since a reaction is crossed far faster than any lasts, so that the rate would rest on what happens next."}, {"member": "bare W(110)", "note": "LaCp₃ → C₁₅H₁₄La* + H*, by C–H scission. In r²SCAN+rVV10 that rate is 10^4.1 s⁻¹. Even unreacted, the molecule stays bound for over a second. The bound molecule comes within 2.4 Å of its periodic image, so its energy includes that contact. The bound molecule has a bond far longer than in the gas (La–C, by 88%), so it's only loosely called whole. Its binding, and the barriers that count from it, are those of a molecule that has already opened or partly come apart.", "r²SCAN+rVV10": 0.93, "rev-vdW-DF2": 0.93, "optB88-vdW": 0.93}], "agreement": {"margin": 0.05, "all methods": {"on_each_member's_sign": {"agree": 4, "disagree": 0}, "on_each_pair's_order": {"agree": 0, "disagree": 0, "too_close_to_tell": 6}}, "rev-vdW-DF2 against r²SCAN+rVV10": {"on_each_member's_sign": {"agree": 4, "disagree": 0}, "on_each_pair's_order": {"agree": 0, "disagree": 0, "too_close_to_tell": 6}, "mean_difference": 0.01, "mean_absolute_difference_as_percent_of_the_mean_size": 1.1, "mean_absolute_difference_in_changes_between_members_as_percent_of_their_mean_size": null}, "optB88-vdW against r²SCAN+rVV10": {"on_each_member's_sign": {"agree": 4, "disagree": 0}, "on_each_pair's_order": {"agree": 0, "disagree": 0, "too_close_to_tell": 6}, "mean_difference": -0.0125, "mean_absolute_difference_as_percent_of_the_mean_size": 1.3, "mean_absolute_difference_in_changes_between_members_as_percent_of_their_mean_size": null}, "HSE06-D3(BJ) against r²SCAN+rVV10": {"on_each_member's_sign": {"agree": 3, "disagree": 0}, "on_each_pair's_order": {"agree": 0, "disagree": 0, "too_close_to_tell": 3}, "mean_difference": -0.0167, "mean_absolute_difference_as_percent_of_the_mean_size": 1.8, "mean_absolute_difference_in_changes_between_members_as_percent_of_their_mean_size": null}, "ωB97M-V against r²SCAN+rVV10": {"on_each_member's_sign": {"agree": 3, "disagree": 0}, "on_each_pair's_order": {"agree": 0, "disagree": 0, "too_close_to_tell": 3}, "mean_difference": 0.02, "mean_absolute_difference_as_percent_of_the_mean_size": 2.1, "mean_absolute_difference_in_changes_between_members_as_percent_of_their_mean_size": null}}}]}